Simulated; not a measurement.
{"formula": "Cs3BaNi2F9", "space_group": "P-3m1", "property": "band gap", "method": {"name": "HSE06, without phonons or spin–orbit coupling", "program": "dft", "known_error": "In our tests on 44 magnetic insulators of 3d metals, HSE06 missed the measured gap, mostly an edge of absorption, by 0.7 eV on average, and was usually too wide."}, "notes": ["Excitations within a partly filled d shell can absorb light far below this gap.", "The remaining notes are on the crystal's structure and ground state.", "r²SCAN+U can choose the wrong magnetic order, or give one to a crystal that really has none."], "structure": {"cell": {"a": 6.223, "c": 7.822}, "sites": [["Cs", "1a", 0, 0, 0], ["Cs", "2d", "1/3", "2/3", 0.3129], ["Ba", "1b", 0, 0, 0.5], ["Ni", "2d", "1/3", "2/3", 0.8535], ["F", "3e", 0.5, 0, 0], ["F", "6i", 0.1847, 0.8153, 0.701]], "relaxed_in": "r²SCAN+U (U = 2.4 eV on Ni)", "starting_structure": "a calculated one from the Alexandria database"}, "values": {"band_gap_eV": 6.4, "gap_type": "indirect", "valence_top_at": "A", "conduction_bottom_at": "K", "least_direct_gap_eV": 6.44, "least_direct_gap_at": "K", "sizes_of_the_largest_moments_within_atomic_spheres_μB": {"Ni": 1.76}}, "ground_state": {"method": "r²SCAN+U", "program": "dft", "energy_above_hull_meV_per_atom": 48, "band_gap_eV": 5.28, "magnetic_order": "antiferromagnetic"}, "run_times": {"this_property": ["HSE06 single point with band energies (15 atoms, 18 k-points, bands at 3 k-points, spin-polarised): 62 s on 16 vCPUs (Intel Xeon)."]}}